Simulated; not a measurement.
{"formula": "CsAuThTe3", "space_group": "Cmcm", "property": "relaxed structure and formation energy", "method": {"name": "r²SCAN+rVV10", "program": "our DFT code"}, "notes": ["A learned potential took the relaxation's first steps, and DFT finished it. No distortion of lower symmetry was looked for, except any that an order of spins or orbitals brings, so the crystal may be unstable against one.", "The values with spin–orbit coupling rest on a further run, with no atom moved. All the others leave it out. In our tests on ThN and ThTe, the coupling raised the formation energy by 0.01 eV per atom in our DFT code, but by 0.06 and 0.03 in VASP.", "The hull is built from a list of measured and predicted phases of these elements, in the same method. Most of those were relaxed by a learned potential and then loosely by DFT, which in a few left the potential's cell as it was.", "In our tests the cohesive energies of 22 transition metals missed by 0.4 eV per atom on average, and a compound carries its elements' errors in proportion.", "In our tests the cohesive energies of Th to Cm missed by up to 1 eV per atom.", "A label such as Te1 counts that element's sites, in the structure's order.", "The formation energy is relative to bcc Cs, fcc Au, fcc Th and trigonal Te.", "Our list of phases has no other structure of this formula, so none was compared.", "Thorium has no stable isotope, so this crystal is radioactive.", "The gap in r²SCAN+rVV10 is typically 20 to 30% too narrow, by our tests."], "values": {"formation_energy_eV_per_atom": -1.186, "energy_above_hull_meV_per_atom": 0, "cohesive_energy_eV_per_atom": 4.26, "band_gap_eV": 1.33, "gap_is_direct": true, "least_direct_gap_eV": 1.33, "density_g_per_cm3": 7.22, "volume_Å3_per_atom": 36.19, "magnetic_order": "none", "formation_energy_with_spin_orbit_eV_per_atom": -1.179, "band_gap_with_spin_orbit_eV": 1.23, "least_direct_gap_with_spin_orbit_eV": 1.23, "dimensions_of_bonding": 3, "is_polar": false, "nearest_neighbours_Å": {"Au–Te": 2.77, "Th–Te": 3.11, "Cs–Te": 3.78}, "neighbours": {"Cs": "8 Te (2 at 3.78, 4 at 3.82 and 2 at 4.05 Å)", "Au": "4 Te (2 at 2.77 and 2 at 2.82 Å) and 4 Th at 3.71 Å [AuTe₄ tetrahedron, angles 105 to 112°]", "Th": "6 Te (2 at 3.11 and 4 at 3.15 Å) and 4 Au at 3.71 Å [ThTe₆ octahedron, angles 86 to 94°]", "Te1": "2 Au at 2.82 Å (105° apart), 2 Th at 3.11 Å and 2 Cs at 3.78 Å", "Te2": "1 Au at 2.77 Å, 2 Th at 3.15 Å and 3 Cs (2 at 3.82 and 1 at 4.05 Å)"}, "lowest_mixture_of_other_formulas": [{"formula": "Cs2Th2Te5", "space_group": "Cmce", "share_of_atoms": 0.375, "formation_energy_eV_per_atom": -1.478, "structure_is_from": "Alexandria"}, {"formula": "CsTh2Te6", "space_group": "Immm", "share_of_atoms": 0.375, "formation_energy_eV_per_atom": -1.311, "structure_is_from": "OQMD"}, {"formula": "CsAuTe", "space_group": "Pmma", "share_of_atoms": 0.125, "formation_energy_eV_per_atom": -0.791, "structure_is_from": "the Materials Project"}, {"formula": "Au", "share_of_atoms": 0.125}], "energy_above_that_mixture_meV_per_atom": -42}, "structure": {"cell": {"a": 4.479, "b": 16.741, "c": 11.585}, "sites": [["Cs", "4c", 0, 0.2507, 0.25], ["Au", "4c", 0, 0.535, 0.25], ["Th", "4a", 0, 0, 0], ["Te", "4c", 0, 0.9324, 0.25], ["Te", "8f", 0, 0.3727, 0.5516]], "relaxed_in": "r²SCAN+rVV10", "before_relaxation": {"source": "a calculated one from the Open Quantum Materials Database", "space_group": "Cmcm", "cell": {"a": 4.529, "b": 17.296, "c": 11.678}, "sites": [["Cs", "4c", 0, 0.2494, 0.25], ["Au", "4c", 0, 0.5341, 0.25], ["Th", "4a", 0, 0, 0], ["Te", "4c", 0, 0.9334, 0.25], ["Te", "8f", 0, 0.3764, 0.5506]]}}, "notes_on_the_results": {"notes": ["Through its 4 Te, Au shares edges with 4 Th, and corners with 2 Au (Au–Te–Au 105°). Through its 6 Te, Th shares edges with 4 Au and 2 Th, and corners with 2 Th (Th–Te–Th 137°). That count leaves out Cs.", "No moments survive from a start with parallel spins.", "The band gap is direct, at Γ. The conduction bands are as low at the zone-boundary point k = (0, 1, 0), to within 0.01 eV. Here k is in the reciprocal axes of the conventional cell."], "on_the_method": {"known_error": "On compounds with a large volume per atom in our tests, it missed measured formation enthalpies by 0.06 eV per atom and volumes by 1.7% on average. Its competing phases and elements may have used any of our builds. Put on one zero, their energies agreed within 0.13 meV per atom in nine of ten, but about one magnetic run in fifty ended in another state."}}, "run_times": {"relaxation_and_ground_state": ["The learned potential PET-MAD, first guess at the structure, which DFT may not use (12 atoms): 14 s on 4 vCPUs (AMD EPYC).", "Our DFT code, r²SCAN+rVV10 single point, 2 runs (12 atoms): 16 s (20 k-points) and 24 s (24 k-points, spin-polarised) on 4 vCPUs (Intel Xeon).", "Our DFT code, r²SCAN+rVV10 relaxation, 2 runs (12 atoms): 18 s (24 k-points, 7 steps) and 18 s (120 k-points, 2 steps) on 16 vCPUs (Intel Xeon).", "Our DFT code, r²SCAN+rVV10 single point with band energies (12 atoms, 24 k-points, bands at 48 k-points): 13 s on 16 vCPUs (Intel Xeon).", "Our DFT code, r²SCAN+rVV10 single point with band energies (12 atoms, 24 k-points, bands at 8 k-points): 24 s on 4 vCPUs (Intel Xeon).", "Our DFT code, r²SCAN+rVV10+SOC single point with band energies (12 atoms, 20 k-points, bands at 9 k-points): 34 s on 16 vCPUs (Intel Xeon).", "Together these used 27 vCPU-minutes."]}}